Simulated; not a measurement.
{"formula": "Cr2S3", "space_group": "P-31c", "property": "relaxed structure and formation energy", "method": {"name": "r²SCAN", "program": "dft", "known_error": "On compounds other than oxides and halides in our tests, it missed measured formation enthalpies by 0.06 eV per atom and volumes by 1.6% on average. Its competing phases and elements may have used any of our builds. Put on one zero, their energies agreed within 0.13 meV per atom in nine of ten, but about one magnetic run in fifty ended in another state."}, "notes": ["A learned potential took the relaxation's first steps, and DFT finished it. No distortion of lower symmetry was looked for, except any that an order of spins or orbitals brings, so the crystal may be unstable against one.", "The hull is built from a list of measured and predicted phases of these elements, in the same method. Most of those were relaxed by a learned potential and then loosely by DFT, which in a few left the potential's cell as it was.", "In our tests the cohesive energies of 22 transition metals missed by 0.4 eV per atom on average, and a compound carries its elements' errors in proportion.", "A label such as Cr1 counts that element's sites, in the structure's order.", "The formation energy is relative to antiferromagnetic bcc Cr and orthorhombic S₈.", "r²SCAN can choose the wrong magnetic order, or give one to a crystal that really has none."], "caution": "Some of these results are doubtful; see the notes after them.", "values": {"formation_energy_eV_per_atom": -1.043, "energy_above_hull_meV_per_atom": 0, "cohesive_energy_eV_per_atom": 4.21, "band_gap_eV": 0.83, "gap_is_direct": true, "least_direct_gap_eV": 0.83, "density_g_per_cm3": 3.85, "volume_Å3_per_atom": 17.29, "magnetic_order": "ferrimagnetic", "kind_of_order_is_decided_in_this_method": false, "net_moment_μB_per_formula_unit": 1.5, "dimensions_of_bonding": 3, "is_polar": false, "nearest_neighbours_Å": {"Cr–S": 2.38}, "neighbours": {"Cr1": "6 S at 2.41 Å [CrS₆ octahedron]", "Cr2": "6 S at 2.41 Å and 2 Cr at 2.96 Å [CrS₆ octahedron, angles 87 to 94°]", "Cr3": "6 S (3 at 2.38 and 3 at 2.42 Å) and 1 Cr at 2.96 Å [CrS₆ octahedron, angles 86 to 97°]", "S": "4 Cr (1 at 2.38, 2 at 2.41 and 1 at 2.42 Å)"}, "lowest_mixture_of_other_formulas": [{"formula": "Cr19S30", "space_group": "P-1", "share_of_atoms": 0.7, "formation_energy_eV_per_atom": -0.981, "structure_is_from": "the Materials Project"}, {"formula": "Cr3S4", "space_group": "C2/m", "share_of_atoms": 0.3, "formation_energy_eV_per_atom": -1.019, "structure_is_from": "the Materials Project"}], "energy_above_that_mixture_meV_per_atom": -50}, "measured": ["Measured at an unlisted temperature: a = 5.939 Å and c = 11.192 Å (Jellinek, Acta Crystallographica, 1957; COD 9007440). The relaxed volume is 1.1% larger. Only the cell is compared, since that entry's coordinates are uncertain.", "Measured on Cr2S3 (phase not stated): band gap 0.9 eV.", "Measured on Cr2S3 (R-3): band gap 0.98 eV (powder, UV-Vis absorption).", "Measured on Cr2S3 (phase not stated): band gap 0.9 eV (n-type).", "Measured on Cr2S3 (phase not stated): cohesive energy 4.05 eV per atom (heats of formation).", "Measured: density 3.87 g/cm³ (hexagonal).", "Measured on Cr2S3 (phase not stated): formation enthalpy -432.3 kJ/mol (298.15 K).", "Measured on Cr2S3 (phase not stated): formation enthalpy -110 kcal/mol (298 K).", "Measured on Cr2S3 (phase not stated): formation enthalpy -110 kcal/mol, or -0.954 eV/atom (298 K)."], "structure": {"cell": {"a": 5.953, "c": 11.265}, "sites": [["Cr", "2b", 0, 0, 0], ["Cr", "2c", "1/3", "2/3", 0.25], ["Cr", "4f", "1/3", "2/3", 0.5127], ["S", "12i", 0.0158, 0.343, 0.1193]], "relaxed_in": "r²SCAN", "before_relaxation": {"source": "a calculated one from the Materials Project", "space_group": "P-31c", "cell": {"a": 6.026, "c": 11.265}, "sites": [["Cr", "2b", 0, 0, 0], ["Cr", "2c", "1/3", "2/3", 0.25], ["Cr", "4f", "1/3", "2/3", 0.5175], ["S", "12i", 0.0217, 0.3462, 0.1165]]}}, "notes_on_the_results": {"notes": ["Through its 6 S, Cr1 shares edges with 6 Cr, and corners with 6 Cr (Cr–S–Cr 135°). Through its 6 S, Cr2 shares faces with 2 Cr, and corners with 12 Cr (Cr–S–Cr 131 to 135°). Through its 6 S, Cr3 shares a face with 1 Cr, edges with 6 Cr, and corners with 3 Cr (Cr–S–Cr 131°).", "Another structure of this formula, a measured one (COD 9007441) in space group R-3, lies 1 meV per atom below the crystal, which counts as a tie, and has nearly the same volume.", "The relaxed crystal is itself among the listed phases, one from the Materials Project, and the Materials Project or the COD lists a sample in its space group.", "The magnetic order is undecided, since the lowest states are too close to rank with confidence.", "In its magnetic order, a distortion shifts atoms by up to 0.04 Å, which is averaged out in the structure that is given.", "The band gap is direct, at Γ. Both edges of the gap belong to the majority spin.", "Without a U, the gap in r²SCAN of a compound with moments on an open d shell can be several times too narrow."]}, "run_times": {"relaxation_and_ground_state": ["r²SCAN single point, 14 runs (20 atoms): from 9 s (75 k-points, light settings) to 29 s (75 k-points, spin-polarised, light settings) on 4 vCPUs (AMD EPYC), summing to 4.7 min.", "r²SCAN single point, 48 runs (spin-polarised): from 6 s (20 atoms, 75 k-points, light settings) to 33 s (40 atoms, 72 k-points) on 16 vCPUs, summing to 9.0 min.", "r²SCAN relaxation, 9 runs (spin-polarised): from 11 s (20 atoms, 75 k-points, 5 steps) to 54 s (40 atoms, 36 k-points, 6 steps) on 16 vCPUs, summing to 3.1 min.", "r²SCAN single point with band energies, 2 runs (20 atoms, 144 k-points, spin-polarised): 15 s (bands at 22 k-points) and 24 s (bands at 68 k-points) on 16 vCPUs (AMD EPYC).", "Together these used 3.7 vCPU-hours."]}}